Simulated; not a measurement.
{"formula": "CuInTeS", "space_group": "I2_12_12_1", "property": "phonon spectrum", "method": {"name": "harmonic phonons by finite displacements in r²SCAN+rVV10", "program": "The DFT code for the forces and phonopy 4.13 for the interpolation, with our own scripts for the force constants and sums", "known_error": "In our tests of r²SCAN on insulators without moments, the highest optical frequency at Γ, without any longitudinal shift, was typically 1.3% from the measured one (91 crystals) and the entropy at 298 K 1.2% (62), with nine in ten within about 6 and 4%, but one soft polar mode was 30% too low."}, "notes": ["The force constants are from frozen waves at 5 distinct wavevectors, on a superlattice that is at least 11 Å across.", "The band gap in r²SCAN+rVV10 is too small for Born charges, so the LO–TO splitting is left out near Γ, and the top of each band of modes may be too low. So may the highest frequency, and any gap between the bands may be too wide or not be real.", "The sums over the modes are given whether or not the crystal survives to each temperature, and leave out anharmonicity and thermal expansion.", "An instability between the calculated wavevectors could be missed, as could a weak one to a uniform strain.", "The Debye temperature is that of a Debye spectrum with the same mean frequency, and can lie far from the usual one, which rests on the sound waves.", "The dispersion's lines are in the reciprocal axes of the conventional cell, and run from Γ up to the wave that doubles the primitive cell. A point with * is interpolated, which is least sure for the lowest branches, and can make a real mode imaginary. Without the LO–TO splitting, its longitudinal modes may be too low at ζ = 0, and any interpolated point is less sure.", "Wavevectors q are in the reciprocal axes of the conventional cell.", "The values leave out spin–orbit coupling.", "The remaining notes are on the crystal's structure and ground state.", "The ground state's two gaps alone don't show whether spin–orbit coupling has inverted the bands.", "r²SCAN+rVV10 puts Cu's and Ag's filled d levels too high, so such a compound's gap is typically 0.6 to 1.1 eV too narrow, and can close."], "caution": "Some of these results are doubtful; see the notes after them.", "values": {"has_imaginary_modes": false, "highest_frequency_cm-1": 293, "optical_frequencies_at_gamma_cm-1": [56, 57, 65, 66, 76, 81, 125, 142, 143, 149, 154, 164, 167, 184, 185, 255, 259, 269, 276, 279, 281], "frequencies_at_zone_boundary_cm-1": {"q = (1/2, 1/2, 0)": [35, 37, 45, 46, 48, 57, 70, 72, 117, 121, 128, 134, 150, 153, 170, 171, 186, 187, 260, 261, 272, 273, 278, 285], "q = (0, 0, 1)": [38, 44, 47, 55, 58, 60, 63, 64, 91, 109, 129, 148, 151, 161, 166, 178, 181, 192, 260, 265, 272, 274, 275, 289], "q = (1/2, 0, 1/2)": [46, 48, 54, 60, 63, 66, 73, 78, 104, 114, 126, 131, 152, 156, 158, 167, 191, 191, 252, 266, 267, 271, 288, 291], "q = (0, 1/2, 1/2)": [47, 48, 53, 58, 64, 67, 75, 78, 107, 108, 128, 134, 150, 155, 162, 163, 187, 196, 260, 261, 266, 268, 290, 292]}, "dispersion_cm-1": {"(ζ, 0, 0)": {"ζ = 0": [0, 0, 0, 56, 57, 65, 66, 76, 81, 125, 142, 143, 149, 154, 164, 167, 184, 185, 255, 259, 269, 276, 279, 281], "ζ = 1/4*": [30, 35, 50, 58, 59, 64, 70, 76, 78, 125, 134, 140, 152, 153, 160, 167, 187, 188, 252, 263, 267, 272, 285, 286], "ζ = 1/2*": [45, 52, 52, 57, 66, 68, 72, 74, 101, 121, 121, 133, 152, 156, 156, 168, 188, 193, 252, 267, 267, 271, 289, 291], "ζ = 3/4*": [46, 49, 51, 54, 63, 64, 65, 68, 99, 111, 128, 139, 149, 160, 161, 174, 185, 194, 255, 269, 269, 271, 284, 290], "ζ = 1": [38, 44, 47, 55, 58, 60, 63, 64, 91, 109, 129, 148, 151, 161, 166, 178, 181, 192, 260, 265, 272, 274, 275, 289]}, "(0, ζ, 0)": {"ζ = 0": [0, 0, 0, 56, 57, 65, 66, 76, 81, 125, 142, 143, 149, 154, 164, 167, 184, 185, 255, 259, 269, 276, 279, 281], "ζ = 1/4*": [29, 34, 51, 55, 60, 66, 67, 73, 83, 125, 135, 140, 149, 154, 163, 164, 185, 191, 256, 259, 268, 269, 286, 287], "ζ = 1/2*": [46, 49, 53, 54, 64, 71, 74, 77, 100, 117, 122, 137, 150, 155, 160, 164, 187, 196, 256, 264, 267, 268, 290, 292], "ζ = 3/4*": [47, 50, 53, 57, 61, 64, 64, 69, 96, 113, 124, 144, 149, 159, 163, 171, 185, 194, 261, 264, 266, 271, 284, 292], "ζ = 1": [38, 44, 47, 55, 58, 60, 63, 64, 91, 109, 129, 148, 151, 161, 166, 178, 181, 192, 260, 265, 272, 274, 275, 289]}, "(0, 0, ζ)": {"ζ = 0": [0, 0, 0, 56, 57, 65, 66, 76, 81, 125, 142, 143, 149, 154, 164, 167, 184, 185, 255, 259, 269, 276, 279, 281], "ζ = 1/4*": [11, 15, 27, 55, 58, 64, 65, 74, 78, 126, 140, 144, 149, 156, 165, 168, 183, 186, 255, 261, 270, 275, 278, 282], "ζ = 1/2*": [25, 27, 52, 53, 60, 61, 62, 71, 72, 127, 131, 146, 149, 159, 165, 172, 182, 189, 257, 264, 271, 274, 277, 284], "ζ = 3/4*": [34, 38, 49, 58, 59, 61, 66, 66, 77, 119, 128, 147, 150, 161, 165, 176, 181, 191, 259, 265, 272, 273, 275, 288], "ζ = 1": [38, 44, 47, 55, 58, 60, 63, 64, 91, 109, 129, 148, 151, 161, 166, 178, 181, 192, 260, 265, 272, 274, 275, 289]}}, "density_of_states": {"bin_width_cm-1": 20, "percent_of_modes": [0, 3, 16, 15, 2, 3, 10, 9, 8, 8, 0, 0, 4, 13, 8]}, "mean_frequency_cm-1": 149, "mean_frequency_by_element_cm-1": {"Cu": 113, "In": 118, "Te": 118, "S": 247}, "debye_temperature_of_the_mean_frequency_K": 286, "widest_gap_cm-1": 56, "branch_groups": [{"branches": 18, "range_cm-1": [0, 196], "kinetic_energy_percent": {"Te": 33, "Cu": 32, "In": 31}}, {"branches": 6, "range_cm-1": [252, 293], "kinetic_energy_percent": {"S": 87}}], "zero_point_energy_meV_per_atom": 27.7, "vibrational_free_energy_meV_per_atom": {"50 K": 27, "100 K": 21, "200 K": -3, "298 K": -38, "600 K": -188, "1000 K": -446}, "vibrational_entropy_J_per_K_mol_atoms": {"50 K": 6.4, "100 K": 15.6, "200 K": 29.4, "298 K": 38.6, "600 K": 55.5, "1000 K": 68.1}, "isochoric_heat_capacity_J_per_K_mol_atoms": {"50 K": 9.7, "100 K": 17.0, "200 K": 22.2, "298 K": 23.6, "600 K": 24.6, "1000 K": 24.8}, "isochoric_specific_heat_at_298_K_J_per_g_K": 0.279, "mean_on_site_force_constant_N_per_m": {"Cu": 58, "In": 128, "Te": 130, "S": 124}, "rms_displacement_along_one_axis_at_298_K_Å": {"Cu": 0.136, "In": 0.114, "Te": 0.107, "S": 0.107}, "rms_displacement_along_one_axis_at_0_K_Å": {"Cu": 0.055, "In": 0.042, "Te": 0.04, "S": 0.052}, "rms_displacement_by_axis_at_298_K_Å": {"Cu": {"a": 0.136, "b": 0.139, "c": 0.133}, "In": {"a": 0.117, "b": 0.112, "c": 0.114}, "Te": {"a": 0.111, "b": 0.104, "c": 0.107}, "S": {"a": 0.106, "b": 0.107, "c": 0.109}}}, "structure": {"cell": {"a": 5.834, "b": 5.889, "c": 11.711}, "sites": [["Cu", "4c", 0, 0.25, 0.1512], ["In", "4c", 0, 0.25, 0.6344], ["Te", "4b", 0.25, 0.4557, 0], ["S", "4a", 0.2295, 0, 0.25]], "relaxed_in": "r²SCAN+rVV10", "starting_structure": "a calculated one, made by putting other elements into a structure from the Materials Project or the Crystallography Open Database and relaxing it with the learned potential PET-OMat"}, "ground_state": {"method": "r²SCAN+rVV10", "program": "dft", "energy_above_hull_meV_per_atom": 47, "magnetic_order": "none"}, "notes_on_the_results": {"notes": ["With so small a gap the electrons are smeared by 0.15 eV, as a metal's are, which can put some of them across it.", "The zone's boundary is listed only where a wave doubles the cell. The softest mode there has 47% of its kinetic energy on Te and 42% on In. In moves furthest."]}, "run_times": {"this_property": ["r²SCAN+rVV10 single point, 59 runs: from 15 s (8 atoms, 576 k-points) to 73 s (16 atoms, 288 k-points) on 16 vCPUs (AMD EPYC), summing to 48 min.", "phonopy, phonon spectrum and thermal properties from given force constants (8 atoms): 1 s on 4 vCPUs (AMD EPYC).", "phonopy, phonon density of states from given force constants (8 atoms): 1 s on 4 vCPUs (AMD EPYC).", "phonopy, phonon dispersion from given force constants (8 atoms): 1 s on 4 vCPUs (AMD EPYC).", "Together these used 13 vCPU-hours."]}}